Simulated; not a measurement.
{"formula": "CaZr(AsO4)2", "space_group": "I-4m2", "property": "surface energy and band edges", "of": {"face": "(1 1 2)", "termination": "2 O, with O at 0.89 Å beneath it as cut"}, "method": {"name": "r²SCAN on a slab, with HSE06 for the band edges that are marked so", "program": "dft", "known_error": "In our tests on ten faces, ionisation energies were on average 0.4 eV off in HSE06 and 0.8 in r²SCAN, and up to 1.1 and 1.7 too low (MgO), and seven faces' affinities 0.3 and 0.4 eV off on average, and up to 0.9 and 1.2; the surface energy is untested."}, "notes": ["The band edges are the crystal's own, and leave out the face's states in the gap.", "The cut isn't flat, but goes round some atoms.", "The cut breaks 10.5 Ca–O (2.28 to 2.43 Å) and 10.5 Zr–O (2.20 to 2.28 Å) bonds per nm², for the two new faces together.", "The slab is bare and stoichiometric. A learned potential (PET-OMat) chose its cut and starting positions, from which r²SCAN relaxed it, with its middle held. A reconstruction may have been missed.", "The remaining notes are on the crystal's structure and ground state.", "The gap in r²SCAN is typically 20 to 30% too narrow, by our tests."], "caution": "Some of these results are doubtful; see the notes after them.", "structure": {"cell": {"a": 6.945, "c": 6.153}, "sites": [["Ca", "2a", 0, 0, 0], ["Zr", "2c", 0, 0.5, 0.25], ["As", "2b", 0, 0, 0.5], ["As", "2d", 0, 0.5, 0.75], ["O", "8i", 0.1916, 0, 0.6693], ["O", "8i", 0.3234, 0, 0.0622]], "relaxed_in": "r²SCAN", "starting_structure": "a calculated one, made by putting other elements into a structure from the Materials Project or the Crystallography Open Database and relaxing it with the learned potential PET-OMat", "slab": {"atoms": 72, "thickness_A": 15.6, "surface_cell": {"a": 5.8, "b": 9.82, "gamma": 90.0}}}, "values": {"surface_energy_J_per_m2": 1.4, "ionisation_energy_eV": 7.47, "electron_affinity_eV": 2.99, "ionisation_energy_hse06_eV": 8.36, "electron_affinity_hse06_eV": 2.61, "gap_at_face_eV": 3.26, "filled_surface_states_above_valence_top_eV": 0.9, "empty_surface_states_below_conduction_bottom_eV": 0.32, "tensile_surface_stress_averaged_over_directions_N_per_m": -0.8, "outer_atoms_move_out_from_slab_middle_A": {"O": {"least": -0.42, "greatest": -0.04}}}, "ground_state": {"method": "r²SCAN", "program": "dft", "energy_above_hull_meV_per_atom": 9, "magnetic_order": "none"}, "notes_on_the_results": {"notes": ["Relaxing forms new As–O bonds of 1.82 Å.", "The surface energy isn't converged with thickness: a thinner slab gives 1.53 J/m².", "The surface stress isn't converged with thickness: a thinner slab gives -0.5 N/m."]}, "run_times": {"this_property": ["The learned potential PET-OMat, first guess at the structure, which DFT may not use (12 atoms): 6 s on 4 vCPUs (AMD EPYC).", "The learned potential PET-OMat, screening and relaxations of candidate slabs, 4 runs (at most 128 atoms): from 3.9 min (1 face) to 13 min (13 faces) on 16 vCPUs (AMD EPYC), summing to 28 min.", "r²SCAN relaxation in a fixed cell (36 atoms, 9 k-points, cell with vacuum, 5 steps): 54 s on 4 vCPUs (Intel Xeon Platinum 8488C).", "r²SCAN single point, 2 runs: 10 s (12 atoms, 84 k-points) and 3.1 min (36 atoms, 12 k-points, cell with vacuum) on 4 vCPUs (AMD EPYC).", "r²SCAN relaxation in a fixed cell, 5 runs (cell with vacuum): from 22 s (60 atoms, 9 k-points, 5 steps) to 71 s (144 atoms, 4 k-points, 6 steps) on 16 vCPUs (AMD EPYC), summing to 3.8 min.", "r²SCAN single point, 9 runs: from 21 s (60 atoms, 12 k-points, cell with vacuum) to 5.3 min (96 atoms, 45 k-points, cell with vacuum) on 16 vCPUs (AMD EPYC), summing to 11 min.", "r²SCAN single point, 5 runs: from 14 s (12 atoms, 88 k-points) to 37 s (48 atoms, 6 k-points, cell with vacuum) on 4 vCPUs (AMD EPYC), summing to 1.9 min.", "r²SCAN single point with band energies, 3 runs (cell with vacuum): from 55 s (60 atoms, 12 k-points, bands at 16 k-points) to 2.9 min (144 atoms, 6 k-points, bands at 12 k-points) on 16 vCPUs (AMD EPYC), summing to 4.8 min.", "r²SCAN single point with band energies, 2 runs (12 atoms, bands at 1 k-point): 6 s (32 k-points) and 6 s (45 k-points) on 4 vCPUs (AMD EPYC).", "HSE06 single point with band energies (12 atoms, 32 k-points, bands at 3 k-points): 20 s on 16 vCPUs (AMD EPYC).", "HSE06 single point, 3 runs (cell with vacuum): from 20 s (36 atoms, 4 k-points) to 3.3 min (96 atoms, 4 k-points) on 16 vCPUs (AMD EPYC), summing to 4.9 min.", "Together these used 14 vCPU-hours.", "These runs were for 4 cuts of its faces together."]}}